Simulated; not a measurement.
{"formula": "Ba4MnP4", "space_group": "P4_2/nmc", "property": "magnetocrystalline anisotropy and orbital moments", "method": {"name": "r²SCAN with spin–orbit coupling, in the projected form, by second variation, summed by tetrahedra", "program": "dft", "known_error": "On 20 ferromagnetic metals in our tests, given their measured structures and orders, it had the measured easy direction for 16 and the anisotropy constant within a factor of two for 10, but another order can reverse its sign. r²SCAN has no unique form for spins that can tilt. On 60 random magnets with small cells, in the DFT code but with smearing, older PAW data and coarser k-meshes, the spin–orbit part in its multicollinear form, which we trust less, differed from the projected form's by a median of 21%, and had the other sign for 6. In the projected form, second variation came within 10% of self-consistent runs for 56 of the 58 of those that had both."}, "notes": ["The anisotropy is for 0 K, and includes the dipolar energy. We haven't tested the orbital moments against measurements.", "The remaining notes are on the crystal's structure and ground state.", "r²SCAN+rVV10 can give a metal moments that are too large, or that the real one lacks, and can choose the wrong order."], "caution": "Some of these results are doubtful; see the notes after them.", "values": {"anisotropy_constant_MJ_per_m3": 0.026, "anisotropy_energy_meV_per_magnetic_atom": 0.045, "easy_axis": "c", "direction_is_clear_of_the_k_point_error": true, "spin_magnetisation_T": 0.13, "orbital_moments_μB": {"spins along c": {"Mn": -0.005, "P": -0.002}, "spins along a": {"Mn": -0.007, "P": -0.003}}}, "structure": {"origin_choice": 2, "cell": {"a": 9.157, "c": 6.666}, "sites": [["Ba", "8g", 0.25, 0.0219, 0.5752], ["Mn", "2a", 0.75, 0.25, 0.75], ["P", "8g", 0.25, 0.5343, 0.0641]], "relaxed_in": "r²SCAN+rVV10", "starting_structure": "a calculated one from the Alexandria database"}, "ground_state": {"method": "r²SCAN+rVV10", "program": "dft", "energy_above_hull_meV_per_atom": 128, "magnetic_order": "ferromagnetic"}, "notes_on_the_results": {"notes": ["Spin–orbit coupling is added to the collinear state by second variation. In r²SCAN the spin moments within atomic spheres are Mn 3.13, P −0.10 μB.", "The easy axis is c. Spins at right angles to it, along a, cost 0.045 meV per magnetic atom more, so K = 0.0259 MJ/m³, to within about 0.0046 from the k-points and how they are summed.", "In meV per magnetic atom, the energy along a less that along c is made of +0.056 from spin–orbit coupling in second variation with smearing, −0.016 from removing the smearing and +0.005 from the dipolar fields between the atoms (without a sample's shape). Half the change in each element's spin–orbit energy is Ba −0.073, Mn +0.105, P +0.029. That splits what two elements cause together equally between them, and would add up to the first part if second order were exact.", "Orbital moments are means over a site's atoms, projected on orthogonalised (Löwdin) atomic orbitals, in second variation, and positive where parallel to the atom's spin.", "The anisotropy field 2|K|/M would be 0.52 T and the hardness 1.44, but no field, magnetic hardness or energy product is given as a value where μ₀M is under 0.2 T.", "The elements' parts nearly cancel, so second variation may be far off a self-consistent result.", "The dipolar part is summed over the spin density of the run without spin–orbit coupling. It leaves out each atom's field on itself, taking an atom to be all the points that lie nearest to it. With touching spheres as the atoms, it would be +0.0068 meV per magnetic atom, in place of +0.0052.", "In its projected form, r²SCAN sees the spin density only along the direction that is being tested, so a tilt of the spins away from that direction has no exchange field.", "The finest k-mesh has 512 points. The directions' energies are summed on it by tetrahedra, which have no smearing but converge more slowly with the k-mesh. The density, the spin and orbital moments and the elements' shares have a Gaussian smearing of 0.1 eV. The PAW data and the cutoff, of 528 eV, are the defaults of the DFT code."]}, "run_times": {"this_property": ["r²SCAN single point (18 atoms, 64 k-points, spin-polarised): 73 s on 4 vCPUs (Intel Xeon).", "NumPy and SciPy, dipolar sum over the spin density: 47 s on 4 vCPUs (Intel Xeon).", "r²SCAN single point with force-theorem magnetic anisotropy, continued from the converged state, 2 runs (18 atoms, 64 k-points, spin-polarised): 3.9 min and 10 min (512-point k-mesh for the non-self-consistent bands) on 4 vCPUs (Intel Xeon).", "Together these used 64 vCPU-minutes."]}}